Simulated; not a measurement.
{"formula": "CuSnF6", "space_group": "P-1", "property": "relaxed structure and formation energy", "method": {"name": "r²SCAN", "program": "dft", "known_error": "On oxides and halides in our tests, it missed measured formation enthalpies by 0.07 eV per atom and volumes by 1% on average. Its competing phases and elements may have used any of our builds. Put on one zero, their energies agreed within 0.13 meV per atom in nine of ten, but about one magnetic run in fifty ended in another state."}, "notes": ["A learned potential took the relaxation's first steps, and DFT finished it. No distortion of lower symmetry was looked for, except any that an order of spins or orbitals brings, so the crystal may be unstable against one.", "The values with spin–orbit coupling rest on a further run, with no atom moved and the spins started along c. All the others leave it out.", "The hull is built from a list of measured and predicted phases of these elements, in the same method. Most of those were relaxed by a learned potential and then loosely by DFT, which in a few left the potential's cell as it was.", "In our tests the cohesive energies of 22 transition metals missed by 0.4 eV per atom on average, and a compound carries its elements' errors in proportion.", "A label such as F1 counts that element's sites, in the structure's order.", "The formation energy is relative to fcc Cu, grey Sn and F₂ molecules.", "Its gap is called direct or indirect in the zone of the magnetic cell, which is twice as large as the crystal's primitive cell and folds its bands.", "r²SCAN can choose the wrong magnetic order, or give one to a crystal that really has none."], "caution": "Some of these results are doubtful; see the notes after them.", "values": {"formation_energy_eV_per_atom": -2.376, "energy_above_hull_meV_per_atom": 0, "cohesive_energy_eV_per_atom": 3.93, "band_gap_eV": 1.21, "gap_is_direct": false, "least_direct_gap_eV": 1.24, "density_g_per_cm3": 4.68, "volume_Å3_per_atom": 13.13, "magnetic_order": "antiferromagnetic", "kind_of_order_is_decided_in_this_method": false, "net_moment_μB_per_formula_unit": 0.0, "formation_energy_with_spin_orbit_eV_per_atom": -2.373, "band_gap_with_spin_orbit_eV": 1.21, "dimensions_of_bonding": 3, "is_polar": false, "nearest_neighbours_Å": {"Cu–F": 1.93, "Sn–F": 1.94}, "neighbours": {"Cu": "6 F (4 at 1.93 and 2 at 2.21 Å) [CuF₆ octahedron, uneven bonds]", "Sn": "6 F (2 at 1.94 and 4 at 2.00 Å) [SnF₆ octahedron]", "F1": "1 Cu at 1.93 Å and 1 Sn at 2.00 Å (Cu–F–Sn 141°)", "F2": "1 Cu at 1.93 Å and 1 Sn at 2.00 Å (Cu–F–Sn 139°)", "F3": "1 Sn at 1.94 Å and 1 Cu at 2.21 Å (Sn–F–Cu 140°)"}, "shortest_distances_of_other_pairs_Å": {"Cu–Sn": 3.68}, "lowest_mixture_of_other_formulas": [{"formula": "SnF4", "space_group": "I4/mmm", "share_of_atoms": 0.625, "formation_energy_eV_per_atom": -2.623, "structure_is_from": "the Materials Project"}, {"formula": "CuF2", "space_group": "P2_1/c", "share_of_atoms": 0.375, "formation_energy_eV_per_atom": -1.833, "structure_is_from": "the Materials Project"}], "energy_above_that_mixture_meV_per_atom": -50}, "measured": ["Measured at an unlisted temperature: a = 5.105 Å, b = 5.169 Å, c = 5.435 Å, α = 62.46°, β = 89.83° and γ = 61.62° (Schrötter and Müller, Zeitschrift für Kristallographie 196, 261, 1991; COD 8103869). The relaxed volume is 2.2% smaller. In the measured cell, the relaxed fractional coordinates put every atom within 0.08 Å of its measured place.", "Measured: volume 13.44 Å³/atom (diffraction)."], "structure": {"cell": {"a": 5.024, "b": 5.081, "c": 5.405, "alpha": 63.18, "beta": 89.67, "gamma": 62.09}, "sites": [["Cu", "1a", 0, 0, 0], ["Sn", "1f", 0.5, 0, 0.5], ["F", "2i", 0.1216, 0.1245, 0.2482], ["F", "2i", 0.2431, 0.1372, 0.7515], ["F", "2i", 0.4059, 0.4702, 0.2645]], "relaxed_in": "r²SCAN", "before_relaxation": {"source": "a calculated one from the Materials Project", "space_group": "R-3", "cell": {"a": 5.173, "c": 13.756}, "sites": [["Cu", "3a", 0, 0, 0], ["Sn", "3b", 0, 0, 0.5], ["F", "18f", 0.0008, 0.3765, 0.2496]]}}, "notes_on_the_results": {"notes": ["The crystal's relaxation began in space group R-3 with 8 atoms in the primitive cell, and didn't keep that symmetry.", "Through its 6 F, Cu shares corners with 6 Sn. Through its 6 F, Sn shares corners with 6 Cu.", "Another structure of this formula, one from the Materials Project in space group R-3, lies 29 meV per atom above the crystal.", "The relaxed crystal is itself among the listed phases, one from the Materials Project, and the Materials Project or the COD lists a sample in its space group.", "The magnetic order is undecided, since the lowest states are too close to rank with confidence.", "Without a U, the gap in r²SCAN of a compound with moments on an open d shell can be several times too narrow."]}, "run_times": {"relaxation_and_ground_state": ["The learned potential PET-MAD, first guess at the structure, which DFT may not use (8 atoms): 14 s on 4 vCPUs (AMD EPYC).", "r²SCAN single point, 6 runs (8 atoms): from 6 s (98 k-points, spin-polarised) to 11 s (400 k-points, spin-polarised, light settings) on 4 vCPUs (AMD EPYC), summing to 49 s.", "r²SCAN single point, 13 runs (spin-polarised): from 6 s (8 atoms, 8×8×8 k-mesh, light settings) to 42 s (32 atoms, 128 k-points, light settings) on 16 vCPUs (AMD EPYC), summing to 3.3 min.", "r²SCAN relaxation, 4 runs (spin-polarised): from 10 s (8 atoms, 432 k-points, 6 steps) to 43 s (32 atoms, 60 k-points, 8 steps) on 16 vCPUs (AMD EPYC), summing to 2.2 min.", "r²SCAN single point with band energies, 3 runs (16 atoms, spin-polarised): from 10 s (32 k-points, bands at 13 k-points) to 38 s (256 k-points, bands at 132 k-points) on 16 vCPUs (AMD EPYC), summing to 74 s.", "r²SCAN+SOC single point with band energies (16 atoms, 32 k-points, bands at 13 k-points): 61 s on 16 vCPUs (AMD EPYC).", "Together these used 2.1 vCPU-hours."]}}